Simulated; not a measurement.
{"formula": "TlAgZrTe3", "space_group": "P2_1/m", "property": "orbital make-up of the electronic states", "method": {"name": "r²SCAN+rVV10, with Löwdin's projections of the states", "program": "our DFT code", "known_error": "In our tests on 61 crystals, our DFT code and VASP agreed within 0.05 eV on a centre and 1 point on a share nine times in ten, but another choice of orbitals often changes a share by 10 to 60% of itself, and typically moves a centre by 0.1 eV, or by 0.3 for an early metal's d and 0.7 for a metal's p."}, "notes": ["Our DFT code projects the states on free atoms' orbitals, made orthogonal by Löwdin's method, and our own script averages over energy, so counts and shares are approximate.", "A shell's centre is the mean energy of the middle 80% of its filled states, over all its element's atoms, and its marks are the means around their 10% and 90% points. Its count includes its share of the bonds, so a formally empty shell has one too.", "The shares of the highest filled and the lowest empty state are means over any states that are degenerate with them. Those within 0.3 eV can differ, since a flatter band nearby can outweigh that state.", "The rest of the states lies in shells that aren't named, such as most elements' outer s, or in no orbital, as between the atoms. Most metals' empty p shells aren't projected on, so their neighbours' counts and shares take in part of that weight.", "These states are calculated without spin–orbit coupling, which would split Te 5p and Tl 6p, and could mix or swap the make-up of the band edges.", "The remaining notes are on the crystal's structure and ground state.", "The ground state's two gaps alone don't show whether spin–orbit coupling has inverted the bands.", "r²SCAN+rVV10 puts Cu's and Ag's filled d levels too high, so such a compound's gap is typically 0.6 to 1.1 eV too narrow, and can close.", "With spin–orbit coupling a gap in r²SCAN+rVV10 is usually too narrow, unless the bands are inverted, so it needn't be nearer the real one than the gap without."], "structure": {"cell": {"a": 8.537, "b": 4.171, "c": 10.653, "beta": 109.28}, "sites": [["Tl", "2e", 0.2371, 0.25, 0.2069], ["Ag", "2e", 0.4271, 0.25, 0.8993], ["Zr", "2e", 0.7993, 0.25, 0.3299], ["Te", "2e", 0.4234, 0.25, 0.6382], ["Te", "2e", 0.7765, 0.25, 0.0575], ["Te", "2e", 0.9421, 0.25, 0.6269]], "relaxed_in": "r²SCAN+rVV10", "starting_structure": "a calculated one from the Alexandria database"}, "values": {"filled_shells": {"Tl 6s": {"electrons_per_atom": 1.9, "centre_eV": -5.26, "lower_mark_eV": -6.5, "upper_mark_eV": -1.8}, "Tl 6p": {"electrons_per_atom": 1.1, "centre_eV": null, "lower_mark_eV": null, "upper_mark_eV": -1.5}, "Ag 4d": {"electrons_per_atom": 9.8, "centre_eV": -4.78, "lower_mark_eV": -5.5, "upper_mark_eV": -3.2}, "Zr 4d": {"electrons_per_atom": 2.8, "centre_eV": -2.81, "lower_mark_eV": null, "upper_mark_eV": -1.2}, "Te 5s": {"electrons_per_atom": 1.8, "centre_eV": -11.26, "lower_mark_eV": -11.9, "upper_mark_eV": -8.4}, "Te 5p": {"electrons_per_atom": 4.5, "centre_eV": -2.67, "lower_mark_eV": -5.1, "upper_mark_eV": -1.0}}, "shares_within_0.3_eV_of_the_valence_band_top_percent": {"Te 5p": 71, "Zr 4d": 14, "Tl 6s": 6, "Ag 4d": 5, "Tl 6p": 2, "the rest": 2}, "shares_within_0.3_eV_of_the_conduction_band_bottom_percent": {"Zr 4d": 75, "Te 5p": 14, "Tl 6p": 2, "Te 5s": 1, "Ag 4d": 1, "Tl 6s": 1, "the rest": 6}, "shares_of_the_highest_filled_state_percent": {"Te 5p": 71, "Tl 6s": 11, "Zr 4d": 10, "Ag 4d": 3, "Tl 6p": 1, "the rest": 4}, "shares_of_the_lowest_empty_state_percent": {"Zr 4d": 71, "Te 5p": 15, "Tl 6p": 3, "Te 5s": 2, "Tl 6s": 1, "Ag 4d": 1, "the rest": 7}}, "ground_state": {"method": "r²SCAN+rVV10", "program": "our DFT code", "energy_above_hull_meV_per_atom": 0, "magnetic_order": "none"}, "notes_on_the_results": {"notes": ["Part of Tl 6p lies far down, among the s bands, which pull its lower mark down to −11.5 eV, and can pull its centre too, which comes out at −4.65 eV, so neither is given as a value.", "Part of Zr 4d lies far down, among the s bands, which pull its lower mark down to −7.5 eV, so that isn't given as a value.", "Energies are from the valence-band top, and states are counted down to −12 eV, or −17 for Tl 6s, Tl 6p, Zr 4d, Te 5s and Te 5p. A shell may have gaps between its marks, so its centre is a mean and needn't be a level. Weight in a distant band can pull a mark far out, and the centre too."]}, "run_times": {"this_property": ["Our DFT code, r²SCAN+rVV10 single point with density of states (12 atoms, 84 k-points, 546-point k-mesh for the density of states): 41 s on 16 vCPUs (Intel Xeon)."]}}